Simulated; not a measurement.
{"formula": "Co2NiP", "space_group": "I-4", "property": "plasma frequency and Fermi velocity", "method": {"name": "r²SCAN", "program": "The DFT code and BoltzTraP2 26.3.1", "known_error": "In our tests on 28 metals, its plasma frequencies missed the measured ones by 13% in the median and were mostly too high, most of all in the magnets Fe and FeSn, at 1.7 and 2.6 times the measured."}, "notes": ["BoltzTraP2 interpolated the bands from 168 irreducible k-points. The sums over the Fermi surface are at 300 K, without spin–orbit coupling. The plasma frequency is Drude's, unscreened. All electrons are taken to have one mean free path λ, which isn't calculated. Correlations that make electrons heavier are left out.", "These are the figures of the magnetic order that is given, and can change much with that order.", "The remaining notes are on the crystal's structure and ground state.", "r²SCAN puts the magnetic metals Cr, Fe and Co too low in energy beside many of their compounds, so one that has been made can seem unstable, most of all where that element is among its competing phases.", "r²SCAN can give a metal moments that are too large, or that the real one lacks, and can choose the wrong order."], "caution": "The crystal's structure or ground state is in some doubt; see the notes after the results.", "values": {"plasma_frequency_eV": 1.9, "rms_fermi_velocity_1e5_m_per_s": 1.79, "resistivity_times_mean_free_path_1e-16_ohm_m2": 28.0, "lowest_plasma_frequency_eV": 1.53, "highest_plasma_frequency_eV": 2.48, "resistivity_times_mean_free_path_along_best_axis_1e-16_ohm_m2": 17.4, "resistivity_times_mean_free_path_along_worst_axis_1e-16_ohm_m2": 40.3, "spin_polarisation_of_current_percent": 36}, "structure": {"cell": {"a": 8.938, "c": 4.273}, "sites": [["Co", "8g", 0.0338, 0.1326, 0.226], ["Co", "8g", 0.0754, 0.6029, 0.0058], ["Ni", "8g", 0.1668, 0.7195, 0.4976], ["P", "8g", 0.0508, 0.2069, 0.736]], "relaxed_in": "r²SCAN", "starting_structure": "a guess, made by putting other elements into another crystal's structure, and relaxing or resizing it with learned potentials"}, "ground_state": {"method": "r²SCAN", "program": "dft", "energy_above_hull_meV_per_atom": 76, "magnetic_order": "ferrimagnetic", "kind_of_order_is_decided_in_this_method": false}, "notes_on_the_results": {"notes": ["The plasma frequency is 1.53 eV in the ab plane and 2.48 along c, with a root mean square of 1.90.", "The resistivity times λ is 40.3 × 10⁻¹⁶ Ω m² in the ab plane and 17.4 along c, with a harmonic mean of 28.0.", "The mean plasma frequency is 1.56 eV for the majority spin and 1.07 eV for the minority spin, which add in squares. In these sums the two spins have 0.19 and 0.27 states per eV and atom, with root-mean-square velocities of 2.30 and 1.33 × 10⁵ m/s. With one relaxation time, the current's spin polarisation is 36%, in favour of the majority spin.", "The remaining notes are on the crystal's structure and ground state.", "The magnetic order is undecided, since the lowest states are too close to rank with confidence."]}, "run_times": {"this_property": ["r²SCAN single point with band energies, 3 runs (16 atoms, 648 k-points, spin-polarised): from 74 s (bands at 96 k-points) to 2.7 min (bands at 320 k-points) on 16 vCPUs (Intel Xeon), summing to 5.8 min.", "BoltzTraP2, band interpolation and Boltzmann transport, 2 runs (16 atoms, 16 bands): 7 s (96 irreducible k-points) and 8 s (168 irreducible k-points) on 4 vCPUs (AMD EPYC).", "Together these used 94 vCPU-minutes."]}}